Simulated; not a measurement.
{"formula": "Pu2Ni17", "space_group": "P6_3/mmc", "property": "relaxed structure and formation energy", "method": {"name": "r²SCAN", "program": "dft", "known_error": "On compounds of Pa to Cm in our tests, with or without rVV10, it missed over 50 measured formation enthalpies by 0.07 to 0.08 eV per atom and 147 volumes by 2.2% on average."}, "notes": ["A learned potential took the relaxation's first steps, and DFT finished it. No distortion of lower symmetry was looked for, except any that an order of spins or orbitals brings, so the crystal may be unstable against one.", "The values with spin–orbit coupling rest on a further run, with no atom moved and the spins started along c. All the others leave it out. With Pa to Cm we haven't tested the coupling's effect on the formation energy against measurement, and it can differ much between functionals and between programs.", "The hull is built from a list of measured and predicted phases of these elements, in the same method. Most of those were relaxed by a learned potential and then loosely by DFT, which in a few left the potential's cell as it was.", "In our tests the cohesive energies of 22 transition metals missed by 0.4 eV per atom on average, and a compound carries its elements' errors in proportion.", "In our tests the cohesive energies of Th to Cm missed by up to 1 eV per atom.", "The density takes Pu's mass number as 244.", "The states at the Fermi level are averaged over about 0.1 eV.", "A label such as Pu1 counts that element's sites, in the structure's order.", "Our list of phases has no other structure of this formula, so none was compared.", "A partly filled 5f shell has several states in r²SCAN, and a calculation can end in one that is up to 0.1 eV per atom above the lowest, with another gap and another ranking of the magnetic orders. In our tests, r²SCAN's volumes for metals with moments on plutonium ran from 6% too small to 10% too large.", "The moments on plutonium are the spins alone, without the orbital moment, which opposes the spin and is usually as large or larger. The real moments on plutonium, and their order, may be quite different, and in many such metals they vanish. With five 5f electrons plutonium's real moment is about 1 μB at most, and with six it is zero, so a larger spin here doesn't mean a larger real moment.", "Plutonium has no stable isotope, so this crystal is radioactive.", "DFT can miss strong correlation in the 5f bands of plutonium, so the real states at the Fermi level may be quite different.", "r²SCAN can give a metal moments that are too large, or that the real one lacks, and can choose the wrong order."], "values": {"formation_energy_eV_per_atom": -0.106, "energy_above_hull_meV_per_atom": 32, "cohesive_energy_eV_per_atom": 4.61, "band_gap_eV": 0.0, "states_at_fermi_level_per_eV_per_atom": 1.36, "unenhanced_sommerfeld_coefficient_mJ_per_K2_per_mol_of_atoms": 3.2, "density_g_per_cm3": 10.57, "volume_Å3_per_atom": 12.29, "magnetic_order": "ferrimagnetic", "kind_of_order_is_decided_in_this_method": true, "net_moment_μB_per_formula_unit": 1.15, "formation_energy_with_spin_orbit_eV_per_atom": -0.121, "band_gap_with_spin_orbit_eV": 0.0, "states_at_fermi_level_with_spin_orbit_per_eV_per_atom": 1.3, "dimensions_of_bonding": 3, "is_polar": false, "nearest_neighbours_Å": {"Ni–Ni": 2.34, "Pu–Ni": 2.8}, "neighbours": {"Pu1": "18 Ni (6 at 2.89, 6 at 2.99 and 6 at 3.19 Å)", "Pu2": "20 Ni at 2.80 to 3.10 Å", "Ni1": "13 Ni at 2.34 to 2.69 Å and 1 Pu at 2.80 Å", "Ni2": "10 Ni (4 at 2.37, 4 at 2.39 and 2 at 2.51 Å) and 2 Pu at 3.10 Å [icosahedron]", "Ni3": "10 Ni at 2.35 to 2.69 Å and 2 Pu at 2.89 and 2.96 Å", "Ni4": "9 Ni at 2.39 to 2.58 Å and 3 Pu (1 at 2.99, 1 at 3.01 and 1 at 3.19 Å)"}, "shortest_distances_of_other_pairs_Å": {"Pu–Pu": 3.97}, "lowest_mixture_of_other_formulas": [{"formula": "PuNi5", "space_group": "P6/mmm", "share_of_atoms": 0.632, "formation_energy_eV_per_atom": -0.219}, {"formula": "Ni", "share_of_atoms": 0.368}], "energy_above_that_mixture_meV_per_atom": 32}, "measured": ["Measured at an unlisted temperature: a = 8.300 Å and c = 8.000 Å (Runnalls, Canadian Journal of Chemistry 34, 133, 1956; COD 1522814). The relaxed volume is 2.1% smaller. Only the cell is compared, since that entry's coordinates are uncertain.", "Measured: density 10.3 g/cm³ (Th2Ni17 type, X-ray).", "Measured: volume 12.55 Å³/atom (diffraction)."], "structure": {"cell": {"a": 8.237, "c": 7.948}, "sites": [["Pu", "2b", 0, 0, 0.25], ["Pu", "2c", "1/3", "2/3", 0.25], ["Ni", "4f", "1/3", "2/3", 0.6029], ["Ni", "6g", 0.5, 0, 0], ["Ni", "12j", 0.3698, 0.0425, 0.25], ["Ni", "12k", 0.1658, 0.3316, 0.0199]], "relaxed_in": "r²SCAN", "before_relaxation": {"source": "a calculated one from the Materials Project", "space_group": "P6_3/mmc", "cell": {"a": 8.258, "c": 7.984}, "sites": [["Pu", "2b", 0, 0, 0.25], ["Pu", "2c", "1/3", "2/3", 0.25], ["Ni", "4f", "1/3", "2/3", 0.5999], ["Ni", "6g", 0.5, 0, 0], ["Ni", "12j", 0.3682, 0.0405, 0.25], ["Ni", "12k", 0.1652, 0.3304, 0.0221]]}}, "notes_on_the_results": {"notes": ["The formation energy is relative to distorted δ-Pu (not its usual form, antiferromagnetic in r²SCAN, unlike the real metal) and ferromagnetic fcc Ni.", "The relaxed crystal is itself among the listed phases, one from the Materials Project, and the Materials Project or the COD lists a sample in its space group."]}, "run_times": {"relaxation_and_ground_state": ["The learned potential PET-OMat, first guess at the structure, which DFT may not use (38 atoms): 6 s on 4 vCPUs (Intel Xeon).", "r²SCAN single point (38 atoms, 3×3×3 k-mesh, spin-polarised): 6.3 min on 4 vCPUs (Intel Xeon).", "r²SCAN single point, 16 runs (spin-polarised): from 2.0 min (38 atoms, 5×5×5 k-mesh, light settings) to 29 min (76 atoms, 90 k-points, light settings) on 16 vCPUs (Intel Xeon), summing to 2.5 h.", "r²SCAN single point, 7 runs (spin-polarised): from 9.1 min (38 atoms, 5×5×5 k-mesh, light settings) to 40 min (76 atoms, 108 k-points, light settings) on 32 vCPUs (Intel Xeon), summing to 2.4 h.", "r²SCAN relaxation, 3 runs (38 atoms, 5×5×5 k-mesh, spin-polarised): from 9.1 min (6 steps) to 15 min (7 steps) on 16 vCPUs (Intel Xeon), summing to 33 min.", "r²SCAN relaxation (38 atoms, 5×5×5 k-mesh, spin-polarised, 6 steps): 52 min on 32 vCPUs (Intel Xeon).", "r²SCAN single point with band energies (38 atoms, 252 k-points, bands at 68 k-points, spin-polarised): 17 min on 16 vCPUs (Intel Xeon).", "r²SCAN single point with density of states (38 atoms, 4×4×4 k-mesh, 8×8×8 k-mesh for the density of states, spin-polarised): 5.8 min on 16 vCPUs (Intel Xeon).", "r²SCAN+SOC single point with density of states (38 atoms, 4×4×4 k-mesh, 8×8×8 k-mesh for the density of states): 64 min on 16 vCPUs (Intel Xeon).", "Together these used 178 vCPU-hours."]}}